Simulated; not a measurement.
{"formula": "MgO", "space_group": "Fm-3m", "property": "the gap in a hybrid made for molecules, with unscreened exchange at long range", "method": {"name": "a long-range corrected hybrid, starting from the crystal as relaxed in r²SCAN", "program": "dft", "settings": {"hybrid": "CAM-B3LYP"}, "run_in": "CAM-B3LYP", "as_run": ["The DFT code calculated the crystal as relaxed in r²SCAN, with no atom moved, in CAM-B3LYP, which has 19% exact exchange at short range and 65% at long range, with parameters fitted to molecules."], "in_general": "CAM-B3LYP (Yanai et al., 2004) and LC-ωPBE (Vydrov and Scuseria, 2006) lack a crystal's screening. Spin–orbit coupling and zero-point motion are left out. Allowing for those, in our tests CAM-B3LYP's gaps were 1 to 3 eV too wide in semiconductors and main-group oxides, and LC-ωPBE's 4 to 5, reaching 5 and 7 with partly filled d shells. CAM-B3LYP was within about 1 eV in alkali halides and alkaline-earth fluorides. The DFT code gives the levels and the moments. Our own scripts find the band edges, taking levels between the k-mesh's points from a like hybrid of shorter range."}, "notes": ["The DFT code calculated the crystal as relaxed in r²SCAN, with no atom moved, in CAM-B3LYP, which has 19% exact exchange at short range and 65% at long range, with parameters fitted to molecules."], "structure": {"cell": {"a": 4.204}, "sites": [["Mg", "4a", 0, 0, 0], ["O", "4b", 0.5, 0.5, 0.5]], "relaxed_in": "r²SCAN", "starting_structure": "a measured one from the Crystallography Open Database"}, "values": {"band_gap_by_CAM-B3LYP_in_eV": 9.93}, "notes_on_the_results": {"notes": ["Band gap (CAM-B3LYP): 9.93 eV, direct, at Γ. r²SCAN's own gap is 5.68 eV, and direct."]}, "run_times": {"this_calculation": ["CAM-B3LYP single point (2 atoms, 7×7×7 k-mesh): 2 s on 16 vCPUs (Intel Xeon)."]}}